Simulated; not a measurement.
{"formula": "Ce2NI3", "space_group": "C2/m", "property": "one free layer's structure and bands, and the energy to peel it off the crystal", "method": {"name": "r²SCAN+rVV10, with HSE06 for the gap that is marked so", "program": "dft", "known_error": "Layers with moments or a Hubbard U are all but untested against measurement, and in our tests of r²SCAN+rVV10 on others its exfoliation energies lay within the wide scatter of measurements for three crystals and 35% under the one measurement for a fourth, the gaps of 11 monolayers were on average a fifth narrower than tunnelling spectra give on a substrate (which itself narrows them), and the ionisation energies of three dichalcogenides were within 0.15 eV of the usual values on a substrate, so that with the narrow gaps their affinities came out 0.4 to 0.6 eV too large, while wide-gap BN's ionisation energy was 1.5 eV too small. Those tests were all without HSE06."}, "notes": ["The gap is called direct or indirect in the zone of the layer's magnetic cell.", "The f electrons may fill other orbitals in each run in HSE06 or with spin–orbit coupling, which isn't checked, so those gaps are less sure.", "The layer's other figures leave out spin–orbit coupling.", "The free layer keeps the order of spins that it has within the crystal, and no other was tried.", "With f moments and little or no gap, the free layer can settle with other f orbitals filled than the crystal has, which isn't checked directly, and which probably made an exfoliation energy about 75% too large in one test.", "The crystal's spins or orbitals distort it. The bulk structure given here averages that out, but the layer keeps it, and its strain and contacts are counted from the distorted crystal.", "The shortest contact between the crystal's layers is I–I.", "The layer was relaxed with about 14 Å of vacuum between its images, keeping its symmetry, and wasn't tested for distortions or unstable vibrations. Its cell is converged to about 0.3% by its stress, with any steps made between relaxations in fixed cells.", "The space group and the ground state are the bulk crystal's, as are the sizes of the errors in the later notes, though their warnings about the method hold for the layer too.", "The remaining notes are on the crystal's structure and ground state.", "r²SCAN leaves the 4f electron of trivalent Ce at the Fermi level, which can make an insulator a metal. A partly filled 4f shell has several states in r²SCAN, and a calculation can end in one that is up to 0.1 eV per atom above the lowest.", "Beside the open 4f shell of trivalent Ce, Eu or Yb, the gap in r²SCAN+rVV10 usually opens at the 4f levels, and was 4 to 8 times too narrow in our tests on five oxides.", "r²SCAN+rVV10 can choose the wrong magnetic order, or give one to a crystal that really has none."], "caution": "Some of these results are doubtful; see the notes after them.", "structure": {"free_layer": {"layer_group_in_its_standard_setting": "p-1", "cell": {"a": 8.252, "b": 10.899, "gamma": 101.08}, "columns": ["element", "x", "y", "height_Å", "moment_within_its_sphere_μB"], "atoms": [["Ce", 0.4963, 0.9936, -1.727, -0.79], ["Ce", 0.9963, 0.9936, -1.727, 0.79], ["Ce", 0.318, 0.2708, -0.135, -0.96], ["Ce", 0.818, 0.2708, -0.135, 0.96], ["Ce", 0.182, 0.7292, 0.135, 0.96], ["Ce", 0.682, 0.7292, 0.135, -0.96], ["Ce", 0.0037, 0.0064, 1.727, 0.79], ["Ce", 0.5037, 0.0064, 1.727, -0.79], ["N", 0.0365, 0.1422, -0.055, -0.03], ["N", 0.5365, 0.1422, -0.055, 0.03], ["N", 0.4634, 0.8578, 0.055, 0.03], ["N", 0.9635, 0.8578, 0.055, -0.03], ["I", 0.2932, 0.1767, -3.237, 0.0], ["I", 0.7932, 0.1767, -3.237, 0.0], ["I", 0.1971, 0.7987, -3.057, 0.0], ["I", 0.6971, 0.7987, -3.057, 0.0], ["I", 0.1171, 0.4645, -1.679, 0.0], ["I", 0.6171, 0.4645, -1.679, 0.0], ["I", 0.3829, 0.5355, 1.679, 0.0], ["I", 0.8829, 0.5355, 1.679, 0.0], ["I", 0.3029, 0.2013, 3.057, 0.0], ["I", 0.8029, 0.2013, 3.057, 0.0], ["I", 0.2068, 0.8233, 3.237, 0.0], ["I", 0.7068, 0.8233, 3.237, 0.0]], "relaxed_in": "r²SCAN+rVV10"}, "bulk_crystal": {"cell": {"a": 18.658, "b": 4.131, "c": 11.931, "beta": 120.94}, "sites": [["Ce", "4i", 0.0753, 0, 0.4565], ["Ce", "4i", 0.3723, 0, 0.2242], ["N", "4i", 0.0674, 0, 0.6437], ["I", "4i", 0.1616, 0, 0.0132], ["I", "4i", 0.2734, 0, 0.3801], ["I", "4i", 0.452, 0, 0.7707]], "relaxed_in": "r²SCAN+rVV10", "starting_structure": "a calculated one from the Alexandria database"}}, "values": {"exfoliation_energy_meV_per_Å2": 14.5, "exfoliation_energy_meV_per_atom": 54, "layer_band_gap_eV": 0.24, "layer_gap_is_direct": true, "layer_valence_top_at": "Γ", "layer_conduction_bottom_at": "Γ", "layer_band_gap_hse06_eV": 1.69, "layer_band_gap_with_spin_orbit_eV": 0.22, "layer_ionisation_energy_eV": 4.47, "layer_electron_affinity_eV": 4.24, "layer_magnetic_order": "antiferromagnetic", "layer_thickness_between_outermost_nuclei_Å": 6.47, "layer_strain_when_freed_percent": {"least": -0.2, "greatest": -0.1}, "layer_spacing_in_the_crystal_Å": 8.91, "shortest_contact_between_layers_Å": 3.97}, "ground_state": {"method": "r²SCAN+rVV10", "program": "dft", "energy_above_hull_meV_per_atom": 44, "magnetic_order": "antiferromagnetic"}, "notes_on_the_results": {"notes": ["Where the edges lie is less sure than the gap, since other valleys may come close.", "In HSE06, by the DFT code, at the same positions and without spin–orbit coupling, the layer's gap is 1.69 eV. The crystal's gap in HSE06 is 1.57 eV.", "In the DFT code's r²SCAN+rVV10, the layer's gap is 0.22 eV with spin–orbit coupling and 0.24 eV without. The gaps alone don't show whether it has inverted the bands. The edges weren't searched for, so the gap with it may be narrower. The run with the coupling was started with the spins along the layer's normal.", "The cell given is the layer's magnetic one, with 2 times the area of its chemical cell.", "The remaining notes are on the crystal's structure and ground state.", "The crystal lies 44 meV per atom above another structure of this formula, one built by analogy with a form of Gd₂NBr₃, in space group P-1.", "In its magnetic order, a distortion strains the crystal by up to 0.3% and shifts atoms by up to 0.02 Å, which is averaged out in the structure that is given.", "The ground state's band edges weren't searched for again with spin–orbit coupling, so its gap with that may be too wide."]}, "run_times": {"this_property": ["r²SCAN+rVV10 single point, 10 runs (24 atoms, spin-polarised): from 48 s (12 k-points, cell with vacuum) to 2.0 min (60 k-points) on 16 vCPUs (Intel Xeon), summing to 15 min.", "r²SCAN+rVV10 relaxation in a fixed cell, 5 runs (24 atoms, 12 k-points, spin-polarised, cell with vacuum): from 93 s (5 steps) to 2.4 min (4 steps) on 16 vCPUs (Intel Xeon), summing to 9.5 min.", "r²SCAN+rVV10 single point with band energies, 5 runs (24 atoms, spin-polarised, cell with vacuum): from 1.8 min (12 k-points, bands at 28 k-points) to 7.8 min (12 k-points, bands at 58 k-points) on 16 vCPUs (Intel Xeon), summing to 19 min.", "HSE06 single point with band energies, with its SCF unconverged, 4 runs (24 atoms, spin-polarised): from 6.6 min (4 k-points, bands at 3 k-points, cell with vacuum) to 13 min (12 k-points, bands at 1 k-point) on 32 vCPUs (Intel Xeon), summing to 39 min.", "PBEsol+U single point, with its SCF unconverged, 2 runs (24 atoms, 4 k-points, spin-polarised, cell with vacuum): 6.9 to 12 min each on 4 vCPUs (Intel Xeon).", "PBEsol+U single point, with its SCF unconverged, 2 runs (24 atoms, 6 k-points, spin-polarised): 11 to 19 min each on 16 vCPUs (Intel Xeon).", "PBEsol+U single point, 2 runs (24 atoms, spin-polarised): 13 min (6 k-points) and 22 min (4 k-points, cell with vacuum) on 16 vCPUs (Intel Xeon).", "PBEsol+U single point, 2 runs (24 atoms, spin-polarised): 1.7 min (6 k-points) and 2.6 min (4 k-points, cell with vacuum) on 4 vCPUs (Intel Xeon).", "PBEsol+U search for the lowest filling of the orbitals, 2 runs (24 atoms, spin-polarised, light settings): 9.3 min (6 k-points) and 13 min (4 k-points, cell with vacuum) on 4 vCPUs (Intel Xeon).", "HSE06 single point with band energies, 2 runs (24 atoms, spin-polarised): 59 min (12 k-points, bands at 1 k-point) and 1.9 h (4 k-points, bands at 3 k-points, cell with vacuum) on 32 vCPUs (Intel Xeon).", "r²SCAN+rVV10+SOC single point with band energies (24 atoms, 8 k-points, bands at 12 k-points, cell with vacuum): 7.7 min on 16 vCPUs (Intel Xeon).", "Together these used 145 vCPU-hours."]}}